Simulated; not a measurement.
{"formula": "Ir2TiSi", "space_group": "Cmcm", "property": "Mössbauer parameters", "of": {"nucleus": "193Ir"}, "method": {"name": "r²SCAN", "program": "dft", "known_error": "These runs use the DFT code's usual PAW data, as the ground state did."}, "notes": ["The hyperfine field rests on the calculated magnetic order, leaves out its orbital and dipolar parts, which can be as large, and isn't given as a value. It has hardly been tested at this nucleus, and may be several times off.", "Spin–orbit coupling is left out, which can move the gradients at and beside Ir. In our tests it moved some heavy elements' by next to nothing, and Bi's in Bi₂Se₃ by over half.", "The gradients are those of the magnetic state, whose order, uneven filling of the orbitals or slight distortion can give a site a gradient or an asymmetry that the structure's symmetry forbids.", "Where the asymmetry is near 1, the signs and Vzz's axis say little."], "caution": "The crystal's structure or ground state is in some doubt; see the notes after the results.", "structure": {"cell": {"a": 2.935, "b": 10.921, "c": 7.072}, "sites": [["Ir", "8f", 0, 0.129, 0.042], ["Ti", "4c", 0, 0.4737, 0.25], ["Si", "4c", 0, 0.7498, 0.25]], "relaxed_in": "r²SCAN", "starting_structure": "a calculated one from the Alexandria database"}, "values": {"sites": {"Ir": {"isomer_shift_mm_per_s": 0.03, "quadrupole_splitting_mm_per_s": -1.78, "Vzz_1e21_V_per_m2": -10.2, "asymmetry": 0.93, "Vzz_axis": "at 38° to its shortest bond (to Si)", "contact_hyperfine_field_T": null}}}, "ground_state": {"method": "r²SCAN", "program": "dft", "energy_above_hull_meV_per_atom": 65, "magnetic_order": "antiferromagnetic", "kind_of_order_is_decided_in_this_method": false}, "notes_on_the_results": {"notes": ["The parameters are for atoms at rest. Velocities are for the γ ray of 73 keV. The splitting has the sign of eQVzz, for the ground level's tabulated quadrupole moment Q of +751 mb (Stone, IAEA, INDC(NDS)-0833, 2021).", "At Ir the calculation gives a contact hyperfine field of size 7.4 T.", "By Löwdin's projections in the DFT code, Ir's d orbitals hold 8.07 electrons, and dxy + dx²−y² − (dxz + dyz)/2 − dz² is +0.07, with z along the axis of Vzz. These counts move charge from anions to cations, so they compare only between sites with like neighbours, and to about 0.03 electron. A positive imbalance makes Vzz more positive, but uneven p orbitals, which aren't counted, often outweigh it.", "The isomer shift is against Ir metal, from the density at the nucleus by a straight line that is fitted to the measured shifts of 7 sites. So few sites make the known error itself unsure, and five of them are complex ions, which we calculated in salts of our own choice.", "The remaining notes are on the crystal's structure and ground state.", "The magnetic order is undecided, since the lowest states are too close to rank with confidence. DFT often gives a metal weak moments that the real one lacks, so this one's may not be real."]}, "run_times": {"this_property": ["r²SCAN single point with electric field gradients (16 atoms, 840 k-points, spin-polarised): 1.7 min on 16 vCPUs (Intel Xeon).", "r²SCAN single point with electric field gradients on a coarser k-mesh as a check (16 atoms, 360 k-points, spin-polarised): 1.8 min on 4 vCPUs (Intel Xeon).", "r²SCAN single point (16 atoms, 450 k-points, spin-polarised): 43 s on 16 vCPUs (AMD EPYC).", "Together these used 45 vCPU-minutes."]}}